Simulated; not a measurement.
{"formula": "Cu2InAlSe3S", "space_group": "P1", "property": "dielectric response", "method": {"name": "r²SCAN perturbation theory, at 0 K", "program": "dft"}, "notes": ["In our tests on crystals that have gaps under 1.5 eV and no Pb or Bi, the electronic permittivity was up to 40% off.", "Our six compounds of Cu had electronic permittivities 15 to 38% too high.", "The indices and the reflectance, at normal incidence, hold well below the gap and above the vibrations, and the polarisability is by Clausius and Mossotti's relation. A single permittivity is a mean over directions, and the single index and the reflectance follow from the mean electronic permittivity. The principal indices are listed lowest first, and the birefringence is their spread.", "Tensors have x along a and y in the plane of a and b, and a Born tensor is that of the atom at its site's listed position, with a row for each direction of the field. An element's sites are numbered in the structure's order.", "The listed frequencies are harmonic, at Γ and transverse, with each degenerate set given once. Stability away from Γ wasn't calculated.", "The static permittivity is for a cell that keeps its shape, so it leaves out any part from a piezoelectric strain.", "The remaining notes are on the crystal's structure and ground state.", "r²SCAN puts Cu's and Ag's filled d levels too high, so such a compound's gap is typically 0.6 to 1.1 eV too narrow, and can close."], "caution": "Some of these results are doubtful; see the notes after them.", "values": {"static_permittivity": 10.6, "electronic_permittivity": 8.07, "ionic_permittivity": 2.49, "refractive_index": 2.84, "principal_refractive_indices": [2.817, 2.839, 2.865], "birefringence": 0.048, "reflectance_below_the_gap": 0.23, "electronic_polarisability_Å3_per_formula_unit": 29.7, "static_permittivity_tensor": [[10.3, 0, 0], [0, 10.5, 0.1], [0, 0.1, 10.9]], "electronic_permittivity_tensor": [[8.05, 0.02, 0.08], [0.02, 8.13, 0.09], [0.08, 0.09, 8.02]], "born_charges_e": [{"site": "Cu1", "mean": 0.89, "tensor": [[0.93, -0.17, -0.09], [0.06, 0.96, -0.03], [-0.07, -0.07, 0.78]]}, {"site": "Cu2", "mean": 0.87, "tensor": [[0.8, 0.17, 0.1], [-0.02, 0.84, -0.02], [0.12, -0.07, 0.98]]}, {"site": "In", "mean": 2.89, "tensor": [[2.8, 0.01, 0.02], [0, 2.82, 0], [-0.04, 0.02, 3.04]]}, {"site": "Al", "mean": 2.52, "tensor": [[2.46, -0.39, -0.01], [0.4, 2.47, 0.01], [0, 0.01, 2.61]]}, {"site": "Se1", "mean": -1.73, "tensor": [[-1.83, 0.17, -0.66], [-0.1, -1.55, -0.01], [-0.59, 0.12, -1.81]]}, {"site": "Se2", "mean": -1.75, "tensor": [[-1.86, 0.1, 0.7], [-0.03, -1.57, -0.1], [0.61, -0.23, -1.82]]}, {"site": "Se3", "mean": -1.72, "tensor": [[-1.54, 0.02, -0.07], [-0.18, -1.88, -0.67], [-0.19, -0.55, -1.75]]}, {"site": "S", "mean": -1.96, "tensor": [[-1.75, 0.1, 0.02], [-0.13, -2.1, 0.82], [0.16, 0.78, -2.03]]}], "infrared_active_frequencies_cm-1": [62, 65, 78, 90, 93, 98, 141, 148, 169, 177, 178, 179, 195, 214, 217, 239, 276, 300, 338, 350, 403], "permittivity_that_each_adds": [0.0, 0.01, 0.11, 0.05, 0.01, 0.08, 0.16, 0.13, 0.28, 0.08, 0.07, 0.02, 0.04, 0.22, 0.23, 0.02, 0.03, 0.15, 0.27, 0.26, 0.26], "other_optical_frequencies_cm-1": [], "highest_polar_longitudinal_frequency_cm-1": 423}, "structure": {"cell": {"a": 5.62, "b": 5.626, "c": 6.855, "alpha": 113.94, "beta": 113.94, "gamma": 90.16}, "sites": [["Cu", "1a", 0, 0, 0], ["Cu", "1a", 0.2374, 0.7029, 0.472], ["In", "1a", 0.7251, 0.2295, 0.4848], ["Al", "1a", 0.4758, 0.473, 0.9921], ["Se", "1a", 0.1289, 0.624, 0.7517], ["Se", "1a", 0.5946, 0.0918, 0.7514], ["Se", "1a", 0.8626, 0.8275, 0.2236], ["S", "1a", 0.3441, 0.3604, 0.2231]], "relaxed_in": "r²SCAN", "starting_structure": "a calculated one from the Open Quantum Materials Database"}, "ground_state": {"method": "r²SCAN", "program": "dft", "energy_above_hull_meV_per_atom": 24, "magnetic_order": "none"}, "notes_on_the_results": {"notes": ["The k-mesh may be coarse for the vibrations. It wasn't refined further, since a small error in their forces would change the static permittivity by under 4%.", "The least direct gap is only 0.80 eV in r²SCAN, whose gaps are usually too narrow, so the electronic permittivity and the figures that follow from it may be too large. In our tests r²SCAN's ε∞ was 7% above measurement in GaAs, but 29% in Cu₂O, whose band edge has d states.", "Of the 2.49 that the ions add to the mean permittivity, 0.28 comes from the vibration at 169 cm⁻¹ (kinetic energy 45% Se, 41% Cu and 12% In), 0.27 from that at 338 cm⁻¹ (82% Al and 17% Se) and 0.26 from that at 350 cm⁻¹ (82% Al and 16% Se). The lowest vibration that adds 0.1 or more is at 78 cm⁻¹ (38% Cu, 37% In and 20% Se), and adds 0.11. The polar vibrations' mean frequency, weighted by what each adds and taken over inverse squares, is 173 cm⁻¹.", "The lowest optical vibration's kinetic energy is 55% Cu, 28% Se and 15% In, and the highest one's 57% Al and 42% S."], "on_the_method": {"known_error": "In our tests against measurements, in r²SCAN, electronic permittivities over 5, in transition metals' compounds, were typically 16% too high (12 crystals), and static ones under 20 in those compounds were 13% off (10, mostly measured at room temperature)."}}, "run_times": {"this_property": ["r²SCAN DFPT Γ-point phonons, permittivity and Born charges with their ground state (8 atoms, 150 k-points, further k-points of its own for the field's response): 2.6 min on 16 vCPUs (AMD EPYC)."]}}